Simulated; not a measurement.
{"formula": "Ti3MoN4", "space_group": "Pm-3m", "property": "barrier to an atom's migration", "of": {"atom": "N", "mechanism": "vacancy", "path": "the easiest"}, "method": {"name": "a search for hops in the learned potential PET-MAD, which gave no path to be calculated in r²SCAN", "program": "UPET 0.3.1 and ASE 3.30", "known_error": "Nonmetals' vacancies in metals weren't tested against measurements, but plain r²SCAN missed 15 measured barriers of other vacancies by 0.12 eV on average."}, "notes": ["Within one search, any second potential only recalculates the energies, with no atom moved, and its figures aren't given here."], "structure": {"cell": {"a": 4.254}, "sites": [["Ti", "3c", 0, 0.5, 0.5], ["Mo", "1a", 0, 0, 0], ["N", "1b", 0.5, 0.5, 0.5], ["N", "3d", 0.5, 0, 0]], "relaxed_in": "r²SCAN", "starting_structure": "an ordered model of a disordered alloy, made by putting other elements into a structure from the Materials Project or the Crystallography Open Database and relaxing it with the learned potential PET-OMat"}, "values": {"barrier_eV": null}, "ground_state": {"method": "r²SCAN", "program": "dft", "energy_above_hull_meV_per_atom": 95, "magnetic_order": "none"}, "notes_on_the_results": {"notes": ["No barrier is given, since the perfect crystal is unstable in the learned potential PET-MAD: relaxed from small random shifts, its atoms end up to 0.2 Å from their sites, and its energy falls by 15 meV per atom, which is too far for the search to follow hops between those sites. That rests on structures that the potential relaxed and DFT didn't."]}, "run_times": {"this_property": ["The learned potential PET-MAD, relaxations and nudged elastic bands for a vacancy's hops, unfinished (63 atoms): 17 s on 16 vCPUs (Intel Xeon)."]}}